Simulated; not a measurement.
{"formula": "Rb2Al2Si3O10", "space_group": "Fdd2", "property": "vacancy", "of": {"defect": "Si vacancy", "charge": 0}, "method": {"name": "r²SCAN supercell, relaxed in a fixed cell", "program": "dft", "known_error": "In 25 pure metals the vacancy's energy was 0.3 eV from the measured one on average and up to 1.1 eV off, and five vacancies other than O's in compounds with a gap were 0.2 to 1.1 eV too low; no alloy or metallic compound was checked, and of magnetic compounds only two oxides, whose O vacancies were 0.3 and 0.9 eV too high."}, "notes": ["Only the neutral defect was calculated, though in a crystal with a gap a charged one may cost less.", "An element's sites are numbered in the order in which the structure lists them.", "The remaining notes are on the crystal's structure and ground state.", "The gap in r²SCAN is typically 20 to 30% too narrow, by our tests."], "structure": {"cell": {"a": 17.266, "b": 18.605, "c": 6.522}, "sites": [["Rb", "16b", 0.0464, 0.187, 0], ["Al", "16b", 0.04, 0.0933, 0.4887], ["Si", "8a", 0, 0, 0.8714], ["Si", "16b", 0.1022, 0.4668, 0.7471], ["O", "16b", 0.0452, 0.0595, 0.7384], ["O", "16b", 0.0548, 0.4175, 0.9058], ["O", "16b", 0.0599, 0.1861, 0.4813], ["O", "16b", 0.0633, 0.459, 0.5171], ["O", "16b", 0.1033, 0.0501, 0.317]], "relaxed_in": "r²SCAN", "starting_structure": "a calculated one from the Materials Project"}, "values": {"formation_energy_with_its_atom_put_in_its_element_eV": null, "element_as": null, "change_of_net_moment_muB": null}, "ground_state": {"method": "r²SCAN", "program": "dft", "energy_above_hull_meV_per_atom": 14, "magnetic_order": "none"}, "notes_on_the_results": {"notes": ["Its energy isn't settled. Of the 70 atoms over 5.1 Å away, it moves 8 by more than the 0.5 Å that is allowed. The largest such move is O's 0.96 Å, so the supercell may be too small for it, or the crystal unstable. The crystal itself has a lower form, into which the defect lets it relax. With the atom put back, the supercell of 102 atoms relaxes to 4 meV per atom under the crystal, or 0.42 eV in all. There O has moved furthest, by 0.83 Å, and to within 0.1 Å the space group is C2. In a supercell of 102 atoms that repeats every 12.7 Å, the calculation gave 13.41 eV for the vacancy on Si2, against Si (space group Fd-3m). The vacancy is set against the supercell relaxed without it, which lies 0.42 eV under the undistorted crystal. A lone vacancy's energy in this crystal may be very different, so nothing here counts as a value. A learned potential (PET-OMat) gave DFT its first guess. 18 further starting structures for DFT had a new bond or two between the vacancy's anions, or one anion moved into the empty site. One of the first kind gave the lowest form. Its lead over the other forms may include the crystal's own gain."]}, "run_times": {"this_property": ["The learned potential PET-OMat, relaxations of a supercell with a vacancy (101 atoms, 2 defect positions): 5.3 min on 16 vCPUs (AMD EPYC).", "r²SCAN relaxation in a fixed cell, 24 runs (4 k-points): from 44 s (101 atoms, 11 steps) to 4.0 min (101 atoms, 30 steps) on 16 vCPUs (AMD EPYC), summing to 29 min.", "r²SCAN single point, 49 runs: from 15 s (34 atoms, 48 k-points) to 54 s (101 atoms, 4 k-points, spin-polarised) on 16 vCPUs, summing to 27 min.", "r²SCAN single point (34 atoms, 12 k-points): 12 s on 4 vCPUs (AMD EPYC).", "Together these used 16 vCPU-hours.", "Its runs, timed or not, include those on the perfect crystal, but not any shared ones behind its element's energy."]}}